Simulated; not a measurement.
{"formula": "C17H8Br2O3", "space_group": "C2/c", "property": "band gap", "method": {"name": "HSE06, without phonons or spin–orbit coupling, but for the values that name the coupling", "program": "dft", "known_error": ""}, "structure": {"cell": {"a": 29.562, "b": 6.203, "c": 7.726, "beta": 106.18}, "sites": [["C", "4e", 0, 0.0037, 0.25], ["C", "8f", 0.0368, 0.1158, 0.6989], ["C", "8f", 0.0534, 0.3228, 0.7234], ["C", "8f", 0.0947, 0.3265, 0.6621], ["C", "8f", 0.0995, 0.1166, 0.6014], ["C", "8f", 0.1295, 0.4798, 0.6626], ["C", "8f", 0.1363, 0.0512, 0.5361], ["C", "8f", 0.1673, 0.4115, 0.6044], ["C", "8f", 0.171, 0.2027, 0.5399], ["H", "8f", 0.0391, 0.4554, 0.7818], ["H", "8f", 0.1274, 0.3583, 0.2118], ["H", "8f", 0.1387, 0.1109, 0.9879], ["H", "8f", 0.2013, 0.1594, 0.4941], ["O", "4e", 0, 0.202, 0.25], ["O", "8f", 0.0645, 0.0117, 0.1237], ["Br", "8f", 0.2179, 0.3945, 0.1161]], "relaxed_in": "r²SCAN+rVV10", "starting_structure": "a measured one from the Crystallography Open Database"}, "values": {"band_gap_eV": 2.92, "gap_type": "direct", "valence_top_at": "Γ", "conduction_bottom_at": "Γ", "least_direct_gap_eV": 2.92, "band_gap_with_spin_orbit_eV": 2.92}, "ground_state": {"method": "r²SCAN+rVV10", "program": "dft", "energy_above_hull_meV_per_atom": 304, "band_gap_eV": 2.28, "magnetic_order": "none"}, "notes_on_the_results": {"notes": ["Spin–orbit coupling doesn't change the gap in r²SCAN on this structure, and so is taken not to change HSE06's."]}, "run_times": {"this_property": ["HSE06 single point with band energies (60 atoms, 15 k-points, bands at 5 k-points): 69 s on 32 vCPUs (Intel Xeon).", "r²SCAN single point, 2 runs (60 atoms): 15 s (15 k-points) and 28 s (64 k-points) on 16 vCPUs (Intel Xeon).", "r²SCAN single point with band energies, 2 runs (60 atoms, 15 k-points): 10 s (bands at 5 k-points) and 20 s (bands at 43 k-points) on 16 vCPUs (Intel Xeon).", "r²SCAN+SOC single point with band energies (60 atoms, 15 k-points, with a search for the band edges over many further k-points): 53 s on 16 vCPUs (Intel Xeon).", "Together these used 70 vCPU-minutes.", "Of these, the runs added for a study of the band edges with spin–orbit coupling (methods run: r²SCAN, r²SCAN+SOC) used 34 vCPU-minutes.", "A calculation may also rest on runs that weren't added for it."]}}